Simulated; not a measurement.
{"formula": "SrAuScSe3", "space_group": "C2/m", "property": "orbital make-up of the electronic states", "method": {"name": "r²SCAN, with Löwdin's projections of the states", "program": "our DFT code", "known_error": "In our tests on 61 crystals, our DFT code and VASP agreed within 0.05 eV on a centre and 1 point on a share nine times in ten, but another choice of orbitals often changes a share by 10 to 60% of itself, and typically moves a centre by 0.1 eV, or by 0.3 for an early metal's d and 0.7 for a metal's p."}, "notes": ["Our DFT code projects the states on free atoms' orbitals, made orthogonal by Löwdin's method, and our own script averages over energy, so counts and shares are approximate.", "A shell's centre is the mean energy of the middle 80% of its filled states, over all its element's atoms, and its marks are the means around their 10% and 90% points. Its count includes its share of the bonds, so a formally empty shell has one too.", "Energies are from the valence-band top, and states are counted down to −12 eV, or −17 for Sc 3d and Se 4p. A shell may have gaps between its marks, so its centre is a mean and needn't be a level. Weight in a distant band can pull a mark far out, and the centre too.", "The shares of the highest filled and the lowest empty state are means over any states that are degenerate with them. Those within 0.3 eV can differ, since a flatter band nearby can outweigh that state.", "The empty d shell of Sr is projected on for the shares, and not for the counts.", "The d shells of Sr and Sc are wide enough to take in part of the neighbours' states, so their weight in the filled states can be too high.", "These states are calculated without spin–orbit coupling, which would split Au 5d and Se 4p, and could mix or swap the make-up of the band edges."], "caution": "Some of these results are doubtful; see the notes after them.", "values": {"filled_shells": {"Au 5d": {"electrons_per_atom": 9.7, "centre_eV": -4.2, "lower_mark_eV": -5.5, "upper_mark_eV": -2.0}, "Sc 3d": {"electrons_per_atom": 1.6, "centre_eV": null, "lower_mark_eV": null, "upper_mark_eV": -1.6}, "Se 4p": {"electrons_per_atom": 5.0, "centre_eV": -3.3, "lower_mark_eV": -5.5, "upper_mark_eV": -1.5}}, "shares_within_0.3_eV_of_the_valence_band_top_percent": {"Se 4p": 60, "Au 5d": 26, "Sc 3d": 8, "Sr 4d": 1, "the rest": 5}, "shares_within_0.3_eV_of_the_conduction_band_bottom_percent": {"Sc 3d": 24, "Se 4p": 17, "Sr 4d": 15, "Au 5d": 3, "the rest": 41}, "shares_of_the_highest_filled_state_percent": {"Se 4p": 64, "Au 5d": 26, "Sc 3d": 7, "Sr 4d": 1, "the rest": 2}, "shares_of_the_lowest_empty_state_percent": {"Se 4p": 17, "Sr 4d": 10, "Au 5d": 3, "Sc 3d": 3, "the rest": 67}}, "structure": {"cell": {"a": 17.964, "b": 3.979, "c": 8.337, "beta": 100.32}, "sites": [["Sr", "4i", 0.1292, 0, 0.5811], ["Au", "4i", 0.4537, 0, 0.7863], ["Sc", "4i", 0.1663, 0, 0.0918], ["Se", "2a", 0, 0, 0], ["Se", "2d", 0, 0.5, 0.5], ["Se", "4i", 0.3116, 0, 0.6741], ["Se", "4i", 0.3232, 0, 0.1256]], "relaxed_in": "r²SCAN", "starting_structure": "a calculated one from the Open Quantum Materials Database"}, "ground_state": {"method": "r²SCAN", "program": "our DFT code", "energy_above_hull_meV_per_atom": 119, "magnetic_order": "none"}, "notes_on_the_results": {"notes": ["Part of Sc 3d lies far down, among the s bands, which pull its lower mark down to −8.9 eV, and can pull its centre too, which comes out at −3.32 eV, so neither is given as a value.", "The rest of the states lies in shells that aren't named, such as most elements' outer s, or in no orbital, as between the atoms. At the conduction-band bottom it is so large that the named shells are a poor description. Most metals' empty p shells aren't projected on, so their neighbours' counts and shares take in part of that weight.", "The remaining notes are on the crystal's structure and ground state.", "In r²SCAN, a gap as narrow as this crystal's is often half the real one, or less."]}, "run_times": {"this_property": ["Our DFT code, r²SCAN single point with density of states, 2 runs (12 atoms, 405 k-points, 1,372-point k-mesh for the density of states): 71 s to 1.7 min each on 16 vCPUs (Intel Xeon).", "Of these, the runs added for the analysis of the shells (methods run: r²SCAN) used 19 vCPU-minutes.", "Of these, the runs added for the analysis of the band edges (methods run: r²SCAN) used 27 vCPU-minutes.", "A calculation may also rest on runs that weren't added for it."]}}